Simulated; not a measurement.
{"material": "amorphous Mg₀.₇La₀.₃O₁.₁₅ on 4H-SiC", "family": "amorphous insulators on GaN and silicon carbide", "design": {"channel": "4H-SiC", "host": "Mg", "guest": "La", "share": 0.3, "nitrogen": 0}, "what": "one cell of amorphous Mg₀.₇La₀.₃O₁.₁₅", "formula": "La16Mg37O61", "method": "Quenched from the melt with the learned potential PET-MAD, which also gave the vibrations, and relaxed with its cell in r²SCAN (our DFT code). The gap with vibrations is from one snapshot, so its difference from the gap at rest is noisy. A gap is at Γ. It passes over one filled level for every 20 anions, and up to as many empty ones that are spread over fewer than ten atoms. The optical permittivity is from r²SCAN in VASP.", "check_against_measurements": {"summary": "Barriers for holes were compared with 18 photoemission values from three groups, mostly of simple oxides on GaN. A change of insulator within one group's values was 0.63 eV off, against 1.03 eV for predicting no change, but among the metal oxides alone it was hardly better than predicting no change. Barriers for electrons failed the same check (1.6 eV off, no better than no change), and oxynitrides, the interface's own dipole and the other properties are unchecked.", "properties": {"barrier for holes": {"bar": "missed, with an error in a change of 0.63 eV, where 0.5 was allowed and predicting no change gives 1.03", "least_change_taken_as_resolved": "0.65 eV"}}, "failed": {"barrier for electrons": "an error in a change of 1.63 eV, against a bar of 0.50 and 1.60 for predicting no change"}}, "known_limit": "Against 12 measured cases on GaN and SiC, ten of this method's conduction edges were within about 0.8 eV, as often high as low. MgO's was about 3 eV too low, and that of an oxide of Al and Ti 1.5 eV too high. So a change in the barrier for electrons between insulators was no better than predicting none.", "caveats": ["By our own rule, a cell is partly crystallised if its cations' strongest Bragg peak is over half a perfect crystal's. Glassy ones have 0.15 to 0.4 of it, and some lie between.", "The hybrid's gaps of these glasses can miss those of real films by about 2 eV either way. Silica's is 9.9 eV against a measured 8.9 (Afanas'ev and Stesmans, 2000), and MgO's barriers on GaN are 2.3 eV for holes and 0.1 for electrons, against a measured 1.2 and 2.8 (Supardan and colleagues, 2019)."], "quench_ps": 14.1, "partly_crystallised": false, "density_g_cm3": 4.254, "optical_permittivity_zz": 3.372, "gap_ev": {"r2scan": 3.616, "hse06": 4.576, "dielectric_dependent_pbe0": 5.721, "dielectric_dependent_pbe0_with_vibrations": 5.646}, "cations": {"La": {"anions_around": 6.312, "median_bond_angstrom": 2.476}, "Mg": {"anions_around": 4.459, "median_bond_angstrom": 2.0}}, "largest_force_left_ev_angstrom": 0.048, "structure_from_learned_potential": {"lattice_angstrom": [[11.675, 0.0, 0.0], [0.0, 11.675, 0.0], [0.0, 0.0, 11.675]], "sites_fractional": [["O", 0.957, 0.6627, 0.4416], ["O", 0.649, 0.4532, 0.689], ["Mg", 0.8053, 0.9171, 0.8135], ["Mg", 0.7484, 0.9977, 0.186], ["La", 0.1215, 0.335, 0.7135], ["O", 0.4891, 0.8045, 0.6856], ["O", 0.6368, 0.3132, 0.3932], ["Mg", 0.0193, 0.586, 0.7296], ["La", 0.3598, 0.4263, 0.0199], ["O", 0.2244, 0.3299, 0.1491], ["La", 0.6918, 0.535, 0.0965], ["O", 0.7829, 0.8327, 0.2133], ["Mg", 0.7364, 0.8012, 0.043], ["La", 0.7573, 0.9895, 0.5197], ["La", 0.2994, 0.6399, 0.705], ["La", 0.5311, 0.1674, 0.0924], ["Mg", 0.0173, 0.8112, 0.7793], ["O", 0.1515, 0.034, 0.6912], ["Mg", 0.4741, 0.4124, 0.6766], ["O", 0.2004, 0.0279, 0.9749], ["O", 0.4287, 0.8182, 0.2999], ["O", 0.9709, 0.1926, 0.7478], ["Mg", 0.8893, 0.2547, 0.1269], ["Mg", 0.318, 0.9247, 0.915], ["O", 0.8921, 0.876, 0.6647], ["O", 0.0323, 0.8714, 0.1074], ["O", 0.9552, 0.3872, 0.0559], ["La", 0.2036, 0.9333, 0.1694], ["O", 0.95, 0.0719, 0.5268], ["Mg", 0.2036, 0.8776, 0.6657], ["O", 0.245, 0.1805, 0.4303], ["O", 0.5414, 0.3845, 0.1272], ["Mg", 0.982, 0.0255, 0.6796], ["O", 0.7856, 0.9623, 0.0028], ["O", 0.7179, 0.7579, 0.5138], ["Mg", 0.6651, 0.1573, 0.7244], ["Mg", 0.2058, 0.1896, 0.0404], ["O", 0.1496, 0.2508, 0.8906], ["O", 0.4561, 0.5622, 0.5992], ["O", 0.5241, 0.5819, 0.3059], ["O", 0.5813, 0.9776, 0.1632], ["O", 0.1342, 0.5206, 0.6188], ["Mg", 0.6837, 0.3339, 0.5623], ["La", 0.4654, 0.1939, 0.4754], ["Mg", 0.9573, 0.9809, 0.0098], ["O", 0.551, 0.9955, 0.4563], ["Mg", 0.771, 0.1281, 0.9719], ["O", 0.7482, 0.1775, 0.5824], ["O", 0.899, 0.291, 0.2888], ["Mg", 0.906, 0.2331, 0.5944], ["Mg", 0.6304, 0.3822, 0.8495], ["Mg", 0.2781, 0.2094, 0.2644], ["Mg", 0.4492, 0.9265, 0.5753], ["O", 0.3995, 0.3868, 0.3931], ["Mg", 0.435, 0.69, 0.1844], ["O", 0.1594, 0.7711, 0.2887], ["Mg", 0.8166, 0.6583, 0.8667], ["O", 0.479, 0.9712, 0.917], ["O", 0.7025, 0.7822, 0.8539], ["La", 0.6297, 0.6616, 0.6647], ["La", 0.0156, 0.1441, 0.3647], ["O", 0.0958, 0.4809, 0.3234], ["La", 0.6539, 0.735, 0.3268], ["O", 0.101, 0.7422, 0.6466], ["O", 0.584, 0.7223, 0.0978], ["O", 0.8369, 0.6618, 0.0382], ["O", 0.1501, 0.1176, 0.2039], ["O", 0.3413, 0.8275, 0.0573], ["O", 0.5448, 0.2571, 0.6518], ["O", 0.9373, 0.1525, 0.0018], ["Mg", 0.9785, 0.2919, 0.9106], ["O", 0.372, 0.2192, 0.9961], ["Mg", 0.0838, 0.4222, 0.1633], ["Mg", 0.5342, 0.4093, 0.2948], ["Mg", 0.0996, 0.0875, 0.8504], ["Mg", 0.4208, 0.5535, 0.4359], ["O", 0.0039, 0.6742, 0.8741], ["O", 0.8423, 0.3927, 0.5773], ["La", 0.9518, 0.7253, 0.2219], ["Mg", 0.2927, 0.7898, 0.3944], ["O", 0.3929, 0.0761, 0.6307], ["La", 0.1925, 0.6947, 0.9911], ["O", 0.3155, 0.329, 0.6529], ["La", 0.903, 0.4648, 0.4044], ["O", 0.7353, 0.1799, 0.1359], ["O", 0.0412, 0.2963, 0.5045], ["O", 0.0724, 0.5875, 0.1126], ["La", 0.213, 0.3909, 0.4631], ["Mg", 0.1107, 0.6514, 0.5019], ["O", 0.2629, 0.5557, 0.873], ["Mg", 0.9628, 0.54, 0.9842], ["O", 0.4645, 0.39, 0.8458], ["O", 0.2448, 0.8105, 0.8145], ["Mg", 0.7464, 0.2169, 0.3089], ["O", 0.4258, 0.131, 0.2656], ["O", 0.663, 0.2179, 0.8818], ["Mg", 0.2436, 0.0669, 0.5544], ["O", 0.744, 0.4984, 0.8987], ["Mg", 0.1966, 0.6059, 0.2617], ["O", 0.2686, 0.6242, 0.4337], ["Mg", 0.5724, 0.8938, 0.8039], ["O", 0.9787, 0.9595, 0.8465], ["Mg", 0.5033, 0.8752, 0.0564], ["Mg", 0.8792, 0.7363, 0.5712], ["La", 0.3978, 0.1957, 0.7942], ["O", 0.3118, 0.5911, 0.138], ["O", 0.7825, 0.5787, 0.2688], ["O", 0.8076, 0.0624, 0.3322], ["Mg", 0.8186, 0.4623, 0.7298], ["O", 0.2864, 0.8965, 0.522], ["O", 0.9747, 0.4408, 0.8143], ["O", 0.682, 0.9956, 0.7314], ["O", 0.8496, 0.626, 0.6979], ["Mg", 0.4898, 0.976, 0.3019]]}, "structure_after_r2scan": {"lattice_angstrom": [[11.983, 0.097, -0.058], [0.097, 11.666, 0.115], [-0.058, 0.115, 11.443]], "sites_fractional": [["O", 0.95, 0.668, 0.4373], ["O", 0.6466, 0.4536, 0.684], ["Mg", 0.81, 0.9183, 0.8164], ["Mg", 0.7491, 0.9961, 0.187], ["La", 0.1091, 0.3315, 0.7069], ["O", 0.5052, 0.8179, 0.6921], ["O", 0.6335, 0.312, 0.3874], ["Mg", 0.0109, 0.5824, 0.7242], ["La", 0.3564, 0.4269, 0.0237], ["O", 0.2226, 0.3254, 0.1533], ["La", 0.6915, 0.534, 0.0943], ["O", 0.7878, 0.8299, 0.2113], ["Mg", 0.7401, 0.7997, 0.041], ["La", 0.7538, 0.9909, 0.5222], ["La", 0.2844, 0.6188, 0.7005], ["La", 0.5351, 0.1698, 0.0904], ["Mg", 0.012, 0.8087, 0.769], ["O", 0.1496, 0.0284, 0.6855], ["Mg", 0.4753, 0.4189, 0.6731], ["O", 0.2142, 0.0199, 0.9716], ["O", 0.4206, 0.822, 0.2996], ["O", 0.9668, 0.1901, 0.748], ["Mg", 0.8856, 0.2569, 0.1276], ["Mg", 0.3319, 0.917, 0.9104], ["O", 0.8895, 0.8748, 0.6622], ["O", 0.0407, 0.8619, 0.1006], ["O", 0.9618, 0.3832, 0.0568], ["La", 0.2077, 0.9237, 0.168], ["O", 0.9419, 0.0747, 0.5264], ["Mg", 0.2075, 0.8719, 0.6656], ["O", 0.2485, 0.1853, 0.4331], ["O", 0.5384, 0.3891, 0.1244], ["Mg", 0.9824, 0.026, 0.6794], ["O", 0.7896, 0.9622, 0.0013], ["O", 0.7109, 0.7612, 0.5145], ["Mg", 0.6604, 0.1633, 0.7245], ["Mg", 0.2111, 0.1834, 0.0393], ["O", 0.1483, 0.2406, 0.8874], ["O", 0.4538, 0.5742, 0.6057], ["O", 0.5223, 0.5867, 0.3066], ["O", 0.5856, 0.977, 0.1695], ["O", 0.1186, 0.5192, 0.6092], ["Mg", 0.681, 0.3398, 0.556], ["La", 0.4704, 0.195, 0.4723], ["Mg", 0.9564, 0.9776, 0.0115], ["O", 0.5504, 0.9992, 0.4596], ["Mg", 0.7725, 0.1295, 0.9701], ["O", 0.7406, 0.1821, 0.5788], ["O", 0.8954, 0.2895, 0.2927], ["Mg", 0.8971, 0.2311, 0.593], ["Mg", 0.6257, 0.3865, 0.8498], ["Mg", 0.2776, 0.2002, 0.2644], ["Mg", 0.4506, 0.9312, 0.5799], ["O", 0.406, 0.3929, 0.4036], ["Mg", 0.4323, 0.6942, 0.1808], ["O", 0.1547, 0.7673, 0.3048], ["Mg", 0.8197, 0.6578, 0.8654], ["O", 0.485, 0.9765, 0.9213], ["O", 0.7095, 0.785, 0.8578], ["La", 0.6247, 0.6673, 0.6733], ["La", 0.0154, 0.1441, 0.3673], ["O", 0.0958, 0.4859, 0.3246], ["La", 0.6566, 0.7325, 0.3225], ["O", 0.1046, 0.7437, 0.6415], ["O", 0.5895, 0.7249, 0.0998], ["O", 0.8403, 0.6562, 0.0385], ["O", 0.1563, 0.1058, 0.206], ["O", 0.352, 0.8216, 0.0582], ["O", 0.5382, 0.2617, 0.6513], ["O", 0.9343, 0.1492, 0.0079], ["Mg", 0.9816, 0.2836, 0.9119], ["O", 0.3711, 0.2207, 0.9984], ["Mg", 0.0868, 0.4207, 0.1634], ["Mg", 0.5319, 0.4148, 0.2944], ["Mg", 0.109, 0.0762, 0.8489], ["Mg", 0.423, 0.5591, 0.4388], ["O", 0.0026, 0.6727, 0.8685], ["O", 0.8387, 0.3918, 0.5759], ["La", 0.9516, 0.7195, 0.2191], ["Mg", 0.2945, 0.7874, 0.4011], ["O", 0.3918, 0.0809, 0.6359], ["La", 0.1903, 0.697, 0.9867], ["O", 0.3069, 0.3486, 0.6588], ["La", 0.9094, 0.4648, 0.4074], ["O", 0.7346, 0.183, 0.1346], ["O", 0.0393, 0.2941, 0.5038], ["O", 0.076, 0.5862, 0.1098], ["La", 0.2183, 0.3917, 0.4596], ["Mg", 0.1055, 0.6612, 0.4884], ["O", 0.2468, 0.5461, 0.879], ["Mg", 0.9687, 0.5368, 0.9818], ["O", 0.4636, 0.4006, 0.8469], ["O", 0.26, 0.7993, 0.8111], ["Mg", 0.7463, 0.2157, 0.3116], ["O", 0.4265, 0.1316, 0.2633], ["O", 0.6623, 0.2233, 0.8835], ["Mg", 0.2492, 0.0663, 0.5556], ["O", 0.7379, 0.5017, 0.8951], ["Mg", 0.1974, 0.6065, 0.261], ["O", 0.2702, 0.6204, 0.4408], ["Mg", 0.5832, 0.9043, 0.8098], ["O", 0.9848, 0.9555, 0.8464], ["Mg", 0.5085, 0.8772, 0.0619], ["Mg", 0.8678, 0.7358, 0.5664], ["La", 0.3906, 0.2074, 0.7929], ["O", 0.3115, 0.5927, 0.1406], ["O", 0.7801, 0.5735, 0.2714], ["O", 0.8054, 0.0595, 0.3335], ["Mg", 0.8134, 0.4611, 0.7298], ["O", 0.2932, 0.8988, 0.524], ["O", 0.9702, 0.4376, 0.814], ["O", 0.691, 0.0039, 0.7375], ["O", 0.8467, 0.624, 0.695], ["Mg", 0.4879, 0.9754, 0.3043]]}, "run_times": ["r²SCAN and HSE06 on the channel's crystal in our DFT code (8 atoms): 8 s on 16 vCPUs (Intel Xeon).", "melt, quench and vibrations of the glass with PET-MAD, 6 runs (114 atoms): 1,351 to 1,488 s each on 4 vCPUs (Intel Xeon).", "r²SCAN relaxation of the glass in our DFT code, 6 runs (114 atoms): 117 to 315 s each on 16 vCPUs (AMD EPYC, Intel Xeon).", "levels of the glass in our DFT code, once with HSE06 and twice with dielectric-dependent PBE0, 6 runs (114 atoms): 293 to 577 s each on 16 vCPUs (AMD EPYC, Intel Xeon).", "melt and quench of the insulator on the channel with PET-MAD, 10 runs (281 atoms): 624 to 1,552 s each on 16 vCPUs (AMD EPYC, Intel Xeon).", "r²SCAN relaxation of the stack in our DFT code, 10 runs (377 atoms): 259 to 656 s each on 16 vCPUs (Intel Xeon)."]}